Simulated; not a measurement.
{"formula": "SrCuZn", "space_group": "P-6m2", "property": "Bader charges", "method": {"name": "r²SCAN, with Bader's analysis of the density", "program": "our DFT code", "known_error": "In our tests on over 100 crystals, our DFT code's and VASP's mean charges of an element differed by 0.01 e in the median, and by about 0.3 e at most, in perchlorates, where our DFT code's match a calculation with all the electrons."}, "notes": ["A Bader charge is not an oxidation state: in a salt it's usually smaller, and in an alloy it also counts how the atoms share the space.", "Our own script averages the atoms' charges, and gives any maximum of the density on a bond between two like atoms of a non-metal or metalloid to those atoms.", "Electrons between the atoms, as in an electride, count as an atom's unless the density has a maximum there."], "values": {"mean_charges_e": {"Sr": 1.34, "Cu": -0.79, "Zn": -0.55}, "mean_basin_volumes_Å3": {"Sr": 20.6, "Cu": 25.2, "Zn": 25.2}}, "structure": {"cell": {"a": 4.33, "c": 4.367}, "sites": [["Sr", "1a", 0, 0, 0], ["Cu", "1d", "1/3", "2/3", 0.5], ["Zn", "1f", "2/3", "1/3", 0.5]], "relaxed_in": "r²SCAN", "starting_structure": "a calculated one from the Alexandria database"}, "ground_state": {"method": "r²SCAN", "program": "our DFT code", "energy_above_hull_meV_per_atom": 30, "magnetic_order": "none"}, "run_times": {"this_property": ["Our DFT code, r²SCAN single point with Bader charges (3 atoms, 3,840 k-points): 21 s on 4 vCPUs (AMD EPYC)."]}}